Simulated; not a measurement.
{"formula": "IrIn2Sn", "space_group": "Cmcm", "property": "Bader charges", "method": {"name": "r²SCAN, with Bader's analysis of the density", "program": "our DFT code", "known_error": "In our tests on over 100 crystals, our DFT code's and VASP's mean charges of an element differed by 0.01 e in the median, and by about 0.3 e at most, in perchlorates, where our DFT code's match a calculation with all the electrons."}, "notes": ["A Bader charge is not an oxidation state: in a salt it's usually smaller, and in an alloy it also counts how the atoms share the space.", "Our own script averages the atoms' charges, and gives any maximum of the density on a bond between two like atoms of a non-metal or metalloid to those atoms.", "Electrons between the atoms, as in an electride, count as an atom's unless the density has a maximum there.", "The values leave out spin–orbit coupling.", "The remaining notes are on the crystal's structure and ground state.", "r²SCAN puts grey tin, the reference for Sn, about 0.1 eV per atom too far below white tin, the metal (against the real difference in Mehl et al., arXiv:2010.07168). So a metal's formation energy can be about 0.1 eV too high for each Sn atom, as our fit to measured intermetallics also finds, with a wide scatter. That changes its energy above the hull only where elemental Sn is a competing phase."], "structure": {"cell": {"a": 3.974, "b": 9.443, "c": 9.027}, "sites": [["Ir", "4c", 0, 0.2231, 0.25], ["In", "8f", 0, 0.3586, 0.5489], ["Sn", "4c", 0, 0.9295, 0.25]], "relaxed_in": "r²SCAN", "starting_structure": "a calculated one from the Alexandria database"}, "values": {"mean_charges_e": {"Ir": -1.28, "In": 0.37, "Sn": 0.54}, "mean_basin_volumes_Å3": {"Ir": 23.4, "In": 19.9, "Sn": 21.5}}, "ground_state": {"method": "r²SCAN", "program": "our DFT code", "energy_above_hull_meV_per_atom": 124, "magnetic_order": "none"}, "run_times": {"this_property": ["Our DFT code, r²SCAN single point with Bader charges (8 atoms, 640 k-points): 17 s on 4 vCPUs (AMD EPYC)."]}}